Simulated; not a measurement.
{"formula": "CsYMo2O8", "space_group": "P2/c", "property": "effective masses", "method": {"name": "r²SCAN without spin–orbit coupling or phonons, as the bare bands' conductivity masses, averaged over each edge's carriers at 300 K", "program": "The DFT code and BoltzTraP2 26.3.1"}, "notes": ["A carrier's mass is the harmonic mean over directions.", "The distance to the next band is the least at one k-point, among the states within 0.1 eV of the edge.", "Coordinates of k are in the reciprocal axes of the conventional cell.", "The remaining notes are on the crystal's structure and ground state.", "In a wide-gap oxide of Ti, V, Nb, Ta, Mo or W, the gap in r²SCAN is typically 0 to 15% below the measured edge of absorption, by our tests."], "caution": "Some of these results are doubtful; see the notes after them.", "structure": {"cell": {"a": 9.654, "b": 5.036, "c": 8.002, "beta": 93.01}, "sites": [["Cs", "2e", 0, 0.0602, 0.25], ["Y", "2f", 0.5, -0.0013, 0.25], ["Mo", "4g", 0.3064, 0.4783, 0.4874], ["O", "4g", 0.1421, 0.3883, 0.9746], ["O", "4g", 0.3161, 0.26, 0.3137], ["O", "4g", 0.3157, 0.2632, 0.6637], ["O", "4g", 0.434, 0.2503, 0.9959]], "relaxed_in": "r²SCAN", "starting_structure": "a calculated one from the Materials Project"}, "values": {"electron_mass_mₑ": 3.3, "electron_masses_by_direction_mₑ": {"normal to the ab plane": 2.3, "along b": 2.4, "along a": 23}, "electron_density_of_states_mass_mₑ": 3.7, "effective_density_of_conduction_states_at_300_K_per_cm3": 1.8e+20, "conduction_bottom_at": "zone-boundary point k = (0.5, 0, 0)", "distance_to_the_next_conduction_band_eV": 0.07, "hole_mass_mₑ": 3.9, "hole_masses_by_direction_mₑ": {"along c": 2.6, "along b": 2.8, "normal to the bc plane": 40}, "hole_density_of_states_mass_mₑ": 5.0, "effective_density_of_valence_states_at_300_K_per_cm3": 2.8e+20, "valence_top_at": "Γ", "distance_to_the_next_valence_band_eV": 0.0}, "ground_state": {"method": "r²SCAN", "program": "dft", "energy_above_hull_meV_per_atom": 0, "magnetic_order": "none"}, "notes_on_the_results": {"on_the_method": {"known_error": "We have no test on bands as narrow as its electrons' and holes', whose masses depend strongly on the functional, and whose real carriers often hop as small polarons."}}, "run_times": {"this_property": ["r²SCAN single point with band energies, 5 runs (24 atoms, 24 k-points): from 11 s (bands at 46 k-points) to 37 s (bands at 274 k-points) on 16 vCPUs (AMD EPYC), summing to 2.4 min.", "BoltzTraP2, band interpolation and Boltzmann transport (24 atoms, 13 bands, 550 irreducible k-points): 7 s on 4 vCPUs (Intel Xeon).", "Together these used 39 vCPU-minutes."]}}